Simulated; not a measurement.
{"formula": "Ru3Rh6Pt2", "space_group": "P-1", "property": "Mössbauer parameters", "of": {"nucleus": "99Ru"}, "method": {"name": "r²SCAN", "program": "dft", "known_error": "In our tests its isomer shifts missed 11 measured ones by 0.06 mm/s on average, of a range of 1.9."}, "notes": ["The parameters are for atoms at rest. Velocities are for the γ ray of 89.4 keV. The coupling is eQVzz, for the excited level's tabulated quadrupole moment Q of +231 mb (Stone, IAEA, INDC(NDS)-0833, 2021). A site's number counts its element's sites in the structure's order.", "The isomer shift is against Ru metal, from the density at the nucleus by a straight line that is fitted to the measured shifts of 11 sites. Four of those are complex ions, which we calculated in salts of our own choice. We haven't compared this nucleus's calculated couplings with measured ones.", "Spin–orbit coupling is left out, which can move the gradients at and beside Pt. In our tests it moved some heavy elements' by next to nothing, and Bi's in Bi₂Se₃ by over half."], "structure": {"cell": {"a": 4.674, "b": 6.046, "c": 6.043, "alpha": 107.63, "beta": 104.98, "gamma": 97.44}, "sites": [["Ru", "1a", 0, 0, 0], ["Ru", "2i", 0.3669, 0.2808, 0.4519], ["Rh", "2i", 0.1824, 0.6416, 0.7278], ["Rh", "2i", 0.2775, 0.4531, 0.0953], ["Rh", "2i", 0.4579, 0.0891, 0.8205], ["Pt", "2i", 0.0905, 0.8173, 0.3617]], "relaxed_in": "r²SCAN", "starting_structure": "a calculated one from the Alexandria database"}, "values": {"sites": {"Ru1": {"isomer_shift_mm_per_s": -0.1, "quadrupole_coupling_mm_per_s": 0.12, "Vzz_1e21_V_per_m2": 1.5, "asymmetry": 0.38, "Vzz_axis": "at 48° to its shortest bond (to Rh)"}, "Ru2": {"isomer_shift_mm_per_s": -0.12, "quadrupole_coupling_mm_per_s": -0.07, "Vzz_1e21_V_per_m2": -0.93, "asymmetry": 0.6, "Vzz_axis": "at 29° to its shortest bond (to Ru)"}}, "mean_isomer_shift_mm_per_s": -0.11}, "ground_state": {"method": "r²SCAN", "program": "dft", "energy_above_hull_meV_per_atom": 29, "magnetic_order": "none"}, "notes_on_the_results": {"notes": ["At Ru1, a coarser mesh of k-points changes the quadrupole coupling by 0.01 mm/s.", "At Ru2, a coarser mesh of k-points changes the quadrupole coupling by 0.01 mm/s.", "By Löwdin's projections, Ru1's d orbitals hold 7.17 electrons, and dxy + dx²−y² − (dxz + dyz)/2 − dz² is +0.04, with z along the axis of Vzz; Ru2's d orbitals hold 7.18 electrons, and dxy + dx²−y² − (dxz + dyz)/2 − dz² is −0.02, with z along the axis of Vzz. These counts move charge from anions to cations, so they compare only between sites with like neighbours, and to about 0.03 electron. A positive imbalance makes Vzz more positive, but uneven p orbitals, which aren't counted, often outweigh it."]}, "run_times": {"this_property": ["r²SCAN single point with electric field gradients, 2 runs (11 atoms): 16 s (616 k-points) and 70 s (1,296 k-points) on 16 vCPUs.", "r²SCAN single point (11 atoms, 616 k-points): 67 s on 16 vCPUs (Intel Xeon).", "Together these used 41 vCPU-minutes."]}}